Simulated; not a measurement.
{"formula": "MoTeS", "space_group": "P6_3mc", "property": "band gap", "method": {"name": "HSE06, without phonons or spin–orbit coupling, but for the values that name the coupling", "program": "dft", "known_error": "In our tests on 27 semiconductors to which it gave under 1 eV, HSE06 missed the measured gap by 0.2 eV on average."}, "notes": ["HSE06's band edges were sought on its k-mesh, at points where the ground state's bands lie at or near their edges, and where its own levels pointed to a narrower gap. So a place that symmetry doesn't fix is usually taken from those bands, and is only rough.", "The change that spin–orbit coupling makes to the gap is from HSE06 made self-consistent with it.", "Coordinates of k are in the reciprocal axes of the conventional cell."], "structure": {"cell": {"a": 3.352, "c": 13.166}, "sites": [["Mo", "2b", "1/3", "2/3", 0], ["Te", "2b", "1/3", "2/3", 0.3559], ["S", "2b", "1/3", "2/3", 0.6113]], "relaxed_in": "r²SCAN+rVV10", "starting_structure": "a calculated one from the Open Quantum Materials Database"}, "values": {"band_gap_eV": 0.94, "gap_type": "indirect", "valence_top_at": "Γ", "conduction_bottom_at": "near k = (0.19, 0.19, 0)", "least_direct_gap_eV": 1.79, "least_direct_gap_at": "K", "band_gap_with_spin_orbit_eV": 0.92, "least_direct_gap_with_spin_orbit_eV": 1.66}, "ground_state": {"method": "r²SCAN+rVV10", "program": "dft", "energy_above_hull_meV_per_atom": 55, "band_gap_eV": 0.6, "band_gap_with_spin_orbit_eV": 0.58, "magnetic_order": "none"}, "run_times": {"this_property": ["HSE06 single point with band energies, 2 runs (6 atoms): 14 s (50 k-points, bands at 2 k-points) and 23 s (128 k-points, bands at 3 k-points) on 16 vCPUs.", "HSE06 single point (6 atoms, 128 k-points): 14 s on 16 vCPUs (AMD EPYC).", "HSE06+SOC single point with band energies (6 atoms, 50 k-points, bands at 2 k-points): 54 s on 16 vCPUs (AMD EPYC).", "Together these used 28 vCPU-minutes."]}}